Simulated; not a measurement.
{"formula": "NiRh3Pt", "space_group": "C2/m", "property": "Bader charges", "method": {"name": "r²SCAN, with Bader's analysis of the density", "program": "our DFT code", "known_error": "In our tests on over 100 crystals, our DFT code's and VASP's mean charges of an element differed by 0.01 e in the median, and by about 0.3 e at most, in perchlorates, where our DFT code's match a calculation with all the electrons."}, "notes": ["Sites are numbered by element in the order of the structure's list, and are given only where an element's atoms differ by 0.05 e or more.", "A Bader charge is not an oxidation state: in a salt it's usually smaller, and in an alloy it also counts how the atoms share the space.", "Our own script averages the atoms' charges, and gives any maximum of the density on a bond between two like atoms of a non-metal or metalloid to those atoms.", "Electrons between the atoms, as in an electride, count as an atom's unless the density has a maximum there.", "The values leave out spin–orbit coupling.", "The remaining notes are on the crystal's structure and ground state.", "r²SCAN can give a metal moments that are too large, or that the real one lacks, and can choose the wrong order."], "structure": {"cell": {"a": 13.638, "b": 3.758, "c": 5.391, "beta": 101.36}, "sites": [["Ni", "4i", 0, 0, 0.2441], ["Rh", "4i", 0.1991, 0, 0.3461], ["Rh", "4i", 0.2003, 0, 0.8532], ["Rh", "4i", 0.4034, 0, 0.9516], ["Pt", "4i", 0.4021, 0, 0.4507]], "relaxed_in": "r²SCAN", "starting_structure": "a calculated one from the Alexandria database"}, "values": {"mean_charges_e": {"Ni": 0.33, "Rh": 0.02, "Pt": -0.39}, "charges_of_unlike_sites_e": {"Rh1": 0.06, "Rh2": 0.04, "Rh3": -0.04}, "mean_basin_volumes_Å3": {"Ni": 10.3, "Rh": 13.7, "Pt": 16.1}}, "ground_state": {"method": "r²SCAN", "program": "our DFT code", "energy_above_hull_meV_per_atom": 41, "magnetic_order": "ferromagnetic"}, "run_times": {"this_property": ["Our DFT code, r²SCAN single point with Bader charges (10 atoms, 756 k-points, spin-polarised): 74 s on 16 vCPUs (AMD EPYC)."]}}